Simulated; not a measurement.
{"series": "On β-PbF₂(111), a reagent hands one Cl to one Pb atom, and leaves with one of the surface's halogen atoms", "what_changes": "the reagent", "about": "These values are gathered from the members' own records, and the series may have further members that aren't given here. A pair of members is compared in the methods that have both. The methods disagree on it if two put it in opposite orders, each by more than any stated margin, and it's otherwise too close to tell if one is within that margin. Signs are counted likewise. A percentage is null where the mean size is within the margin. Agreement between methods doesn't show that they're right.", "quantities": [{"quantity": "the barrier from the lowest earlier minimum on the surface to the saddle, in eV", "methods_and_checks": ["A model of a step in thermal atomic layer etching. Materials and reagents are varied systematically, so this pair needn't be a known or workable etch. A star marks what is bound to the surface. Each gas is the one written molecule, though some would condense or form dimers, as those of Al and Ga do strongly. Plane-wave PAW DFT on slabs in the DFT code, with no zero-point terms. A learned potential proposed the structures, r²SCAN+rVV10 converged them, and any other method is a single point on those. This sort missed our check against the temperatures at which chlorosilanes begin to exchange Cl for F on fluoride powders, which tests only an order. Over 14 cases, the path's highest point over the free reagent in r²SCAN+rVV10 put 16 of 22 like pairs (73%) in the measured order, where the mark was 75% and chance gives 50%. No other reagent or sort of surface was tested. Si(CH₃)₄, which doesn't react, lay above SiCl₄ on 5 of the 5 fluorides that have both values, where the mark was 5 of 6. No single step's measured barrier was found. RPBE has no dispersion term, so can put a state that dispersion binds, as it does a large adsorbed molecule, far too high. The methods' agreement is therefore also counted without it. A search with twice the effort and another seed led DFT to a highest saddle or a product over 0.1 eV lower in 8 of 28 repeated cases (by up to 1.19 eV), and to another sort of outcome in 3. On bare oxides alone, it found a lower one in 4 of 7. "], "members": [{"member": "AlCl(CH₃)₂", "note": "F* + AlCl(CH₃)₂ → Cl* + AlF(CH₃)₂. Al goes to a bridging F that isn't bonded to that Pb atom. With a first anionic ligand this site rebuilds locally, which in three cases gained only 0.1 to 0.2 eV in r²SCAN+rVV10. The other methods probably differ mostly over that, and not over the exchange. The vacancy rebuilds likewise. It's on the prepared surface, which can rebuild to a lower form. The path rises with no saddle."}, {"member": "HCl", "note": "F* + HCl → Cl* + HF. H goes to a bridging F of the same Pb atom. With a first anionic ligand this site rebuilds locally, which in three cases gained only 0.1 to 0.2 eV in r²SCAN+rVV10. The other methods probably differ mostly over that, and not over the exchange. The vacancy rebuilds likewise. It's on the prepared surface, which can rebuild to a lower form. The path rises with no saddle."}, {"member": "SiCl₂(CH₃)₂", "note": "F* + SiCl₂(CH₃)₂ → Cl* + SiFCl(CH₃)₂. Si goes to a bridging F that isn't bonded to that Pb atom. Another pose relaxed to a reacted state, so there may be an easier way. With a first anionic ligand this site rebuilds locally, which in three cases gained only 0.1 to 0.2 eV in r²SCAN+rVV10. The other methods probably differ mostly over that, and not over the exchange. The vacancy rebuilds likewise. It's on the prepared surface, which can rebuild to a lower form. Its own record lists a doubt.", "r²SCAN+rVV10": 0.21, "HSE06-D3(BJ)": 0.26, "rev-vdW-DF2": 0.28, "RPBE": 0.52, "ωB97M-V": 0.19}, {"member": "SiHCl(CH₃)₂", "note": "F* + SiHCl(CH₃)₂ → Cl* + SiHF(CH₃)₂. Si goes to a bridging F of the same Pb atom. With a first anionic ligand this site rebuilds locally, which in three cases gained only 0.1 to 0.2 eV in r²SCAN+rVV10. The other methods probably differ mostly over that, and not over the exchange. The vacancy rebuilds likewise. It's on the prepared surface, which can rebuild to a lower form. Its own record lists a doubt.", "r²SCAN+rVV10": 0.43, "HSE06-D3(BJ)": 0.4, "rev-vdW-DF2": 0.48, "RPBE": 0.56, "ωB97M-V": 0.49}], "agreement": {"margin": 0.03, "all methods but RPBE": {"on_each_member's_sign": {"agree": 2, "disagree": 0}, "on_each_pair's_order": {"agree": 1, "disagree": 0}}, "all methods": {"on_each_member's_sign": {"agree": 2, "disagree": 0}, "on_each_pair's_order": {"agree": 1, "disagree": 0}}, "HSE06-D3(BJ) against r²SCAN+rVV10": {"on_each_member's_sign": {"agree": 2, "disagree": 0}, "on_each_pair's_order": {"agree": 1, "disagree": 0}, "mean_difference": 0.01, "mean_absolute_difference_as_percent_of_the_mean_size": 12.5, "mean_absolute_difference_in_changes_between_members_as_percent_of_their_mean_size": 36.4}, "rev-vdW-DF2 against r²SCAN+rVV10": {"on_each_member's_sign": {"agree": 2, "disagree": 0}, "on_each_pair's_order": {"agree": 1, "disagree": 0}, "mean_difference": 0.06, "mean_absolute_difference_as_percent_of_the_mean_size": 18.8, "mean_absolute_difference_in_changes_between_members_as_percent_of_their_mean_size": 9.1}, "ωB97M-V against r²SCAN+rVV10": {"on_each_member's_sign": {"agree": 2, "disagree": 0}, "on_each_pair's_order": {"agree": 1, "disagree": 0}, "mean_difference": 0.02, "mean_absolute_difference_as_percent_of_the_mean_size": 12.5, "mean_absolute_difference_in_changes_between_members_as_percent_of_their_mean_size": 36.4}, "RPBE against r²SCAN+rVV10": {"on_each_member's_sign": {"agree": 2, "disagree": 0}, "on_each_pair's_order": {"agree": 1, "disagree": 0}, "mean_difference": 0.22, "mean_absolute_difference_as_percent_of_the_mean_size": 68.8, "mean_absolute_difference_in_changes_between_members_as_percent_of_their_mean_size": 81.8}}}, {"quantity": "the largest rise on the whole way from the reactants to the products, any desorption included, in eV", "methods_and_checks": ["A model of a step in thermal atomic layer etching. Materials and reagents are varied systematically, so this pair needn't be a known or workable etch. A star marks what is bound to the surface. Each gas is the one written molecule, though some would condense or form dimers, as those of Al and Ga do strongly. Plane-wave PAW DFT on slabs in the DFT code, with no zero-point terms. A learned potential proposed the structures, r²SCAN+rVV10 converged them, and any other method is a single point on those. This sort missed our check against the temperatures at which chlorosilanes begin to exchange Cl for F on fluoride powders, which tests only an order. Over 14 cases, the path's highest point over the free reagent in r²SCAN+rVV10 put 16 of 22 like pairs (73%) in the measured order, where the mark was 75% and chance gives 50%. No other reagent or sort of surface was tested. Si(CH₃)₄, which doesn't react, lay above SiCl₄ on 5 of the 5 fluorides that have both values, where the mark was 5 of 6. No single step's measured barrier was found. RPBE has no dispersion term, so can put a state that dispersion binds, as it does a large adsorbed molecule, far too high. The methods' agreement is therefore also counted without it. A search with twice the effort and another seed led DFT to a highest saddle or a product over 0.1 eV lower in 8 of 28 repeated cases (by up to 1.19 eV), and to another sort of outcome in 3. On bare oxides alone, it found a lower one in 4 of 7. "], "members": [{"member": "AlCl(CH₃)₂", "note": "F* + AlCl(CH₃)₂ → Cl* + AlF(CH₃)₂. Al goes to a bridging F that isn't bonded to that Pb atom. With a first anionic ligand this site rebuilds locally, which in three cases gained only 0.1 to 0.2 eV in r²SCAN+rVV10. The other methods probably differ mostly over that, and not over the exchange. The vacancy rebuilds likewise. It's on the prepared surface, which can rebuild to a lower form. In r²SCAN+rVV10 it is the leaving molecule's desorption (with any later settling of the surface), after the exchange, from the most strongly bound state that a separate search found, into which no path was calculated. Along the path alone it's 1.67 eV. No saddle was found on its path. Its own record lists a doubt.", "r²SCAN+rVV10": 1.82, "HSE06-D3(BJ)": 2.24, "rev-vdW-DF2": 2.07, "RPBE": 2.04, "ωB97M-V": 1.81}, {"member": "HCl", "note": "F* + HCl → Cl* + HF. H goes to a bridging F of the same Pb atom. With a first anionic ligand this site rebuilds locally, which in three cases gained only 0.1 to 0.2 eV in r²SCAN+rVV10. The other methods probably differ mostly over that, and not over the exchange. The vacancy rebuilds likewise. It's on the prepared surface, which can rebuild to a lower form. No saddle was found on its path. Its own record lists a doubt. Its path starts with one bond already parted, for which no saddle was located.", "r²SCAN+rVV10": 0.72, "HSE06-D3(BJ)": 0.64, "rev-vdW-DF2": 0.65, "RPBE": 0.83, "ωB97M-V": 0.66}, {"member": "SiCl₂(CH₃)₂", "note": "F* + SiCl₂(CH₃)₂ → Cl* + SiFCl(CH₃)₂. Si goes to a bridging F that isn't bonded to that Pb atom. Another pose relaxed to a reacted state, so there may be an easier way. With a first anionic ligand this site rebuilds locally, which in three cases gained only 0.1 to 0.2 eV in r²SCAN+rVV10. The other methods probably differ mostly over that, and not over the exchange. The vacancy rebuilds likewise. It's on the prepared surface, which can rebuild to a lower form. In r²SCAN+rVV10 it is the leaving molecule's desorption (with any later settling of the surface), after the exchange, from the most strongly bound state that a separate search found, into which no path was calculated. Along the path alone it's 0.21 eV. Its own record lists a doubt.", "r²SCAN+rVV10": 0.63, "HSE06-D3(BJ)": 0.77, "rev-vdW-DF2": 0.6, "RPBE": 1.0, "ωB97M-V": 0.68}, {"member": "SiHCl(CH₃)₂", "note": "F* + SiHCl(CH₃)₂ → Cl* + SiHF(CH₃)₂. Si goes to a bridging F of the same Pb atom. With a first anionic ligand this site rebuilds locally, which in three cases gained only 0.1 to 0.2 eV in r²SCAN+rVV10. The other methods probably differ mostly over that, and not over the exchange. The vacancy rebuilds likewise. It's on the prepared surface, which can rebuild to a lower form. In r²SCAN+rVV10 it is the leaving molecule's desorption (with any later settling of the surface), after the exchange, from the most strongly bound state that a separate search found, into which no path was calculated. Along the path alone it's 0.43 eV. Its own record lists a doubt.", "r²SCAN+rVV10": 0.59, "HSE06-D3(BJ)": 0.7, "rev-vdW-DF2": 0.6, "RPBE": 0.84, "ωB97M-V": 0.62}], "agreement": {"margin": 0.03, "all methods but RPBE": {"on_each_member's_sign": {"agree": 4, "disagree": 0}, "on_each_pair's_order": {"agree": 3, "disagree": 2, "too_close_to_tell": 1}}, "all methods": {"on_each_member's_sign": {"agree": 4, "disagree": 0}, "on_each_pair's_order": {"agree": 3, "disagree": 2, "too_close_to_tell": 1}}, "HSE06-D3(BJ) against r²SCAN+rVV10": {"on_each_member's_sign": {"agree": 4, "disagree": 0}, "on_each_pair's_order": {"agree": 4, "disagree": 2}, "mean_difference": 0.148, "mean_absolute_difference_as_percent_of_the_mean_size": 19.9, "mean_absolute_difference_in_changes_between_members_as_percent_of_their_mean_size": 40.5}, "rev-vdW-DF2 against r²SCAN+rVV10": {"on_each_member's_sign": {"agree": 4, "disagree": 0}, "on_each_pair's_order": {"agree": 5, "disagree": 0, "too_close_to_tell": 1}, "mean_difference": 0.04, "mean_absolute_difference_as_percent_of_the_mean_size": 9.6, "mean_absolute_difference_in_changes_between_members_as_percent_of_their_mean_size": 26.5}, "ωB97M-V against r²SCAN+rVV10": {"on_each_member's_sign": {"agree": 4, "disagree": 0}, "on_each_pair's_order": {"agree": 5, "disagree": 0, "too_close_to_tell": 1}, "mean_difference": 0.0025, "mean_absolute_difference_as_percent_of_the_mean_size": 4.0, "mean_absolute_difference_in_changes_between_members_as_percent_of_their_mean_size": 9.8}, "RPBE against r²SCAN+rVV10": {"on_each_member's_sign": {"agree": 4, "disagree": 0}, "on_each_pair's_order": {"agree": 4, "disagree": 1, "too_close_to_tell": 1}, "mean_difference": 0.237, "mean_absolute_difference_as_percent_of_the_mean_size": 25.3, "mean_absolute_difference_in_changes_between_members_as_percent_of_their_mean_size": 21.4}}}, {"quantity": "the saddle's energy from the gas, in eV", "methods_and_checks": ["A model of a step in thermal atomic layer etching. Materials and reagents are varied systematically, so this pair needn't be a known or workable etch. A star marks what is bound to the surface. Each gas is the one written molecule, though some would condense or form dimers, as those of Al and Ga do strongly. Plane-wave PAW DFT on slabs in the DFT code, with no zero-point terms. A learned potential proposed the structures, r²SCAN+rVV10 converged them, and any other method is a single point on those. This sort missed our check against the temperatures at which chlorosilanes begin to exchange Cl for F on fluoride powders, which tests only an order. Over 14 cases, the path's highest point over the free reagent in r²SCAN+rVV10 put 16 of 22 like pairs (73%) in the measured order, where the mark was 75% and chance gives 50%. No other reagent or sort of surface was tested. Si(CH₃)₄, which doesn't react, lay above SiCl₄ on 5 of the 5 fluorides that have both values, where the mark was 5 of 6. No single step's measured barrier was found. RPBE has no dispersion term, so can put a state that dispersion binds, as it does a large adsorbed molecule, far too high. The methods' agreement is therefore also counted without it. A search with twice the effort and another seed led DFT to a highest saddle or a product over 0.1 eV lower in 8 of 28 repeated cases (by up to 1.19 eV), and to another sort of outcome in 3. On bare oxides alone, it found a lower one in 4 of 7. "], "members": [{"member": "AlCl(CH₃)₂", "note": "F* + AlCl(CH₃)₂ → Cl* + AlF(CH₃)₂. Al goes to a bridging F that isn't bonded to that Pb atom. With a first anionic ligand this site rebuilds locally, which in three cases gained only 0.1 to 0.2 eV in r²SCAN+rVV10. The other methods probably differ mostly over that, and not over the exchange. The vacancy rebuilds likewise. It's on the prepared surface, which can rebuild to a lower form. The path rises with no saddle."}, {"member": "HCl", "note": "F* + HCl → Cl* + HF. H goes to a bridging F of the same Pb atom. With a first anionic ligand this site rebuilds locally, which in three cases gained only 0.1 to 0.2 eV in r²SCAN+rVV10. The other methods probably differ mostly over that, and not over the exchange. The vacancy rebuilds likewise. It's on the prepared surface, which can rebuild to a lower form. The path rises with no saddle."}, {"member": "SiCl₂(CH₃)₂", "note": "F* + SiCl₂(CH₃)₂ → Cl* + SiFCl(CH₃)₂. Si goes to a bridging F that isn't bonded to that Pb atom. Another pose relaxed to a reacted state, so there may be an easier way. With a first anionic ligand this site rebuilds locally, which in three cases gained only 0.1 to 0.2 eV in r²SCAN+rVV10. The other methods probably differ mostly over that, and not over the exchange. The vacancy rebuilds likewise. It's on the prepared surface, which can rebuild to a lower form. Its own record lists a doubt.", "r²SCAN+rVV10": -0.27, "HSE06-D3(BJ)": -0.26, "rev-vdW-DF2": -0.04, "RPBE": 1.0, "ωB97M-V": -0.3}, {"member": "SiHCl(CH₃)₂", "note": "F* + SiHCl(CH₃)₂ → Cl* + SiHF(CH₃)₂. Si goes to a bridging F of the same Pb atom. With a first anionic ligand this site rebuilds locally, which in three cases gained only 0.1 to 0.2 eV in r²SCAN+rVV10. The other methods probably differ mostly over that, and not over the exchange. The vacancy rebuilds likewise. It's on the prepared surface, which can rebuild to a lower form. Its own record lists a doubt.", "r²SCAN+rVV10": -0.05, "HSE06-D3(BJ)": -0.14, "rev-vdW-DF2": 0.11, "RPBE": 0.84, "ωB97M-V": -0.01}], "agreement": {"margin": 0.03, "all methods but RPBE": {"on_each_member's_sign": {"agree": 1, "disagree": 1}, "on_each_pair's_order": {"agree": 1, "disagree": 0}}, "all methods": {"on_each_member's_sign": {"agree": 0, "disagree": 2}, "on_each_pair's_order": {"agree": 0, "disagree": 1}}, "HSE06-D3(BJ) against r²SCAN+rVV10": {"on_each_member's_sign": {"agree": 2, "disagree": 0}, "on_each_pair's_order": {"agree": 1, "disagree": 0}, "mean_difference": -0.04, "mean_absolute_difference_as_percent_of_the_mean_size": 31.3, "mean_absolute_difference_in_changes_between_members_as_percent_of_their_mean_size": 45.5}, "rev-vdW-DF2 against r²SCAN+rVV10": {"on_each_member's_sign": {"agree": 1, "disagree": 1}, "on_each_pair's_order": {"agree": 1, "disagree": 0}, "mean_difference": 0.195, "mean_absolute_difference_as_percent_of_the_mean_size": 121.9, "mean_absolute_difference_in_changes_between_members_as_percent_of_their_mean_size": 31.8}, "ωB97M-V against r²SCAN+rVV10": {"on_each_member's_sign": {"agree": 1, "disagree": 0, "too_close_to_tell": 1}, "on_each_pair's_order": {"agree": 1, "disagree": 0}, "mean_difference": 0.005, "mean_absolute_difference_as_percent_of_the_mean_size": 21.9, "mean_absolute_difference_in_changes_between_members_as_percent_of_their_mean_size": 31.8}, "RPBE against r²SCAN+rVV10": {"on_each_member's_sign": {"agree": 0, "disagree": 2}, "on_each_pair's_order": {"agree": 0, "disagree": 1}, "mean_difference": 1.08, "mean_absolute_difference_as_percent_of_the_mean_size": 675.0, "mean_absolute_difference_in_changes_between_members_as_percent_of_their_mean_size": 172.7}}}, {"quantity": "the adsorption energy, in eV", "methods_and_checks": ["A model of a step in thermal atomic layer etching. Materials and reagents are varied systematically, so this pair needn't be a known or workable etch. A star marks what is bound to the surface. Each gas is the one written molecule, though some would condense or form dimers, as those of Al and Ga do strongly. Plane-wave PAW DFT on slabs in the DFT code, with no zero-point terms. A learned potential proposed the structures, r²SCAN+rVV10 converged them, and any other method is a single point on those. This sort missed our check against the temperatures at which chlorosilanes begin to exchange Cl for F on fluoride powders, which tests only an order. Over 14 cases, the path's highest point over the free reagent in r²SCAN+rVV10 put 16 of 22 like pairs (73%) in the measured order, where the mark was 75% and chance gives 50%. No other reagent or sort of surface was tested. Si(CH₃)₄, which doesn't react, lay above SiCl₄ on 5 of the 5 fluorides that have both values, where the mark was 5 of 6. No single step's measured barrier was found. RPBE has no dispersion term, so can put a state that dispersion binds, as it does a large adsorbed molecule, far too high. The methods' agreement is therefore also counted without it. A search with twice the effort and another seed led DFT to a highest saddle or a product over 0.1 eV lower in 8 of 28 repeated cases (by up to 1.19 eV), and to another sort of outcome in 3. On bare oxides alone, it found a lower one in 4 of 7. "], "members": [{"member": "AlCl(CH₃)₂", "note": "F* + AlCl(CH₃)₂ → Cl* + AlF(CH₃)₂. The gas is bound as an adduct, by its Al to the surface's F. With a first anionic ligand this site rebuilds locally, which in three cases gained only 0.1 to 0.2 eV in r²SCAN+rVV10. The other methods probably differ mostly over that, and not over the exchange. The vacancy rebuilds likewise. It's on the prepared surface, which can rebuild to a lower form. Its own record lists a doubt.", "r²SCAN+rVV10": -2.37, "HSE06-D3(BJ)": -2.05, "rev-vdW-DF2": -1.53, "RPBE": -0.12, "ωB97M-V": -2.32}, {"member": "SiCl₂(CH₃)₂", "note": "F* + SiCl₂(CH₃)₂ → Cl* + SiFCl(CH₃)₂. The gas is bound as an adduct, by its Si to the surface's F. With a first anionic ligand this site rebuilds locally, which in three cases gained only 0.1 to 0.2 eV in r²SCAN+rVV10. The other methods probably differ mostly over that, and not over the exchange. The vacancy rebuilds likewise. It's on the prepared surface, which can rebuild to a lower form. Its own record lists a doubt.", "r²SCAN+rVV10": -0.71, "HSE06-D3(BJ)": -0.79, "rev-vdW-DF2": -0.41, "RPBE": 0.57, "ωB97M-V": -0.69}, {"member": "SiHCl(CH₃)₂", "note": "F* + SiHCl(CH₃)₂ → Cl* + SiHF(CH₃)₂. With a first anionic ligand this site rebuilds locally, which in three cases gained only 0.1 to 0.2 eV in r²SCAN+rVV10. The other methods probably differ mostly over that, and not over the exchange. The vacancy rebuilds likewise. It's on the prepared surface, which can rebuild to a lower form. Its own record lists a doubt.", "r²SCAN+rVV10": -0.48, "HSE06-D3(BJ)": -0.55, "rev-vdW-DF2": -0.36, "RPBE": 0.27, "ωB97M-V": -0.5}], "agreement": {"margin": 0.03, "all methods but RPBE": {"on_each_member's_sign": {"agree": 3, "disagree": 0}, "on_each_pair's_order": {"agree": 3, "disagree": 0}}, "all methods": {"on_each_member's_sign": {"agree": 1, "disagree": 2}, "on_each_pair's_order": {"agree": 2, "disagree": 1}}, "HSE06-D3(BJ) against r²SCAN+rVV10": {"on_each_member's_sign": {"agree": 3, "disagree": 0}, "on_each_pair's_order": {"agree": 3, "disagree": 0}, "mean_difference": 0.0567, "mean_absolute_difference_as_percent_of_the_mean_size": 13.2, "mean_absolute_difference_in_changes_between_members_as_percent_of_their_mean_size": 21.2}, "rev-vdW-DF2 against r²SCAN+rVV10": {"on_each_member's_sign": {"agree": 3, "disagree": 0}, "on_each_pair's_order": {"agree": 3, "disagree": 0}, "mean_difference": 0.42, "mean_absolute_difference_as_percent_of_the_mean_size": 35.4, "mean_absolute_difference_in_changes_between_members_as_percent_of_their_mean_size": 38.1}, "ωB97M-V against r²SCAN+rVV10": {"on_each_member's_sign": {"agree": 3, "disagree": 0}, "on_each_pair's_order": {"agree": 3, "disagree": 0}, "mean_difference": 0.0167, "mean_absolute_difference_as_percent_of_the_mean_size": 2.5, "mean_absolute_difference_in_changes_between_members_as_percent_of_their_mean_size": 3.7}, "RPBE against r²SCAN+rVV10": {"on_each_member's_sign": {"agree": 1, "disagree": 2}, "on_each_pair's_order": {"agree": 2, "disagree": 1}, "mean_difference": 1.43, "mean_absolute_difference_as_percent_of_the_mean_size": 120.2, "mean_absolute_difference_in_changes_between_members_as_percent_of_their_mean_size": 79.4}}}, {"quantity": "the reaction energy, in eV", "methods_and_checks": ["A model of a step in thermal atomic layer etching. Materials and reagents are varied systematically, so this pair needn't be a known or workable etch. A star marks what is bound to the surface. Each gas is the one written molecule, though some would condense or form dimers, as those of Al and Ga do strongly. Plane-wave PAW DFT on slabs in the DFT code, with no zero-point terms. A learned potential proposed the structures, r²SCAN+rVV10 converged them, and any other method is a single point on those. This sort missed our check against the temperatures at which chlorosilanes begin to exchange Cl for F on fluoride powders, which tests only an order. Over 14 cases, the path's highest point over the free reagent in r²SCAN+rVV10 put 16 of 22 like pairs (73%) in the measured order, where the mark was 75% and chance gives 50%. No other reagent or sort of surface was tested. Si(CH₃)₄, which doesn't react, lay above SiCl₄ on 5 of the 5 fluorides that have both values, where the mark was 5 of 6. No single step's measured barrier was found. RPBE has no dispersion term, so can put a state that dispersion binds, as it does a large adsorbed molecule, far too high. The methods' agreement is therefore also counted without it. A search with twice the effort and another seed led DFT to a highest saddle or a product over 0.1 eV lower in 8 of 28 repeated cases (by up to 1.19 eV), and to another sort of outcome in 3. On bare oxides alone, it found a lower one in 4 of 7. "], "members": [{"member": "AlCl(CH₃)₂", "note": "F* + AlCl(CH₃)₂ → Cl* + AlF(CH₃)₂. With a first anionic ligand this site rebuilds locally, which in three cases gained only 0.1 to 0.2 eV in r²SCAN+rVV10. The other methods probably differ mostly over that, and not over the exchange. The vacancy rebuilds likewise. It's on the prepared surface, which can rebuild to a lower form. Its own record lists a doubt.", "r²SCAN+rVV10": -0.7, "HSE06-D3(BJ)": -0.41, "rev-vdW-DF2": -0.13, "RPBE": 0.61, "ωB97M-V": -0.66}, {"member": "HCl", "note": "F* + HCl → Cl* + HF. With a first anionic ligand this site rebuilds locally, which in three cases gained only 0.1 to 0.2 eV in r²SCAN+rVV10. The other methods probably differ mostly over that, and not over the exchange. The vacancy rebuilds likewise. It's on the prepared surface, which can rebuild to a lower form. Its own record lists a doubt.", "r²SCAN+rVV10": -0.48, "HSE06-D3(BJ)": -0.26, "rev-vdW-DF2": 0.12, "RPBE": 0.83, "ωB97M-V": -0.44}, {"member": "SiCl₂(CH₃)₂", "note": "F* + SiCl₂(CH₃)₂ → Cl* + SiFCl(CH₃)₂. With a first anionic ligand this site rebuilds locally, which in three cases gained only 0.1 to 0.2 eV in r²SCAN+rVV10. The other methods probably differ mostly over that, and not over the exchange. The vacancy rebuilds likewise. It's on the prepared surface, which can rebuild to a lower form. Its own record lists a doubt.", "r²SCAN+rVV10": -0.95, "HSE06-D3(BJ)": -0.63, "rev-vdW-DF2": -0.31, "RPBE": 0.42, "ωB97M-V": -0.89}, {"member": "SiHCl(CH₃)₂", "note": "F* + SiHCl(CH₃)₂ → Cl* + SiHF(CH₃)₂. With a first anionic ligand this site rebuilds locally, which in three cases gained only 0.1 to 0.2 eV in r²SCAN+rVV10. The other methods probably differ mostly over that, and not over the exchange. The vacancy rebuilds likewise. It's on the prepared surface, which can rebuild to a lower form. Its own record lists a doubt.", "r²SCAN+rVV10": -0.87, "HSE06-D3(BJ)": -0.56, "rev-vdW-DF2": -0.25, "RPBE": 0.49, "ωB97M-V": -0.82}], "agreement": {"margin": 0.03, "all methods but RPBE": {"on_each_member's_sign": {"agree": 3, "disagree": 1}, "on_each_pair's_order": {"agree": 6, "disagree": 0}}, "all methods": {"on_each_member's_sign": {"agree": 0, "disagree": 4}, "on_each_pair's_order": {"agree": 6, "disagree": 0}}, "HSE06-D3(BJ) against r²SCAN+rVV10": {"on_each_member's_sign": {"agree": 4, "disagree": 0}, "on_each_pair's_order": {"agree": 6, "disagree": 0}, "mean_difference": 0.285, "mean_absolute_difference_as_percent_of_the_mean_size": 38.0, "mean_absolute_difference_in_changes_between_members_as_percent_of_their_mean_size": 20.3}, "rev-vdW-DF2 against r²SCAN+rVV10": {"on_each_member's_sign": {"agree": 3, "disagree": 1}, "on_each_pair's_order": {"agree": 6, "disagree": 0}, "mean_difference": 0.607, "mean_absolute_difference_as_percent_of_the_mean_size": 81.0, "mean_absolute_difference_in_changes_between_members_as_percent_of_their_mean_size": 14.6}, "ωB97M-V against r²SCAN+rVV10": {"on_each_member's_sign": {"agree": 4, "disagree": 0}, "on_each_pair's_order": {"agree": 6, "disagree": 0}, "mean_difference": 0.0475, "mean_absolute_difference_as_percent_of_the_mean_size": 6.3, "mean_absolute_difference_in_changes_between_members_as_percent_of_their_mean_size": 4.4}, "RPBE against r²SCAN+rVV10": {"on_each_member's_sign": {"agree": 0, "disagree": 4}, "on_each_pair's_order": {"agree": 6, "disagree": 0}, "mean_difference": 1.34, "mean_absolute_difference_as_percent_of_the_mean_size": 178.3, "mean_absolute_difference_in_changes_between_members_as_percent_of_their_mean_size": 14.6}}}]}